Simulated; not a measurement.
{"formula": "TmZrSb", "space_group": "I4/mmm", "property": "phonon-limited electrical resistivity", "method": {"name": "An attempt at harmonic phonons and their coupling to the electrons by linear response in r²SCAN, without spin–orbit coupling, and then at the Boltzmann equation, whose result our own script scales to the converged plasma energy", "program": "our DFT code", "known_error": "In our tests, several metals that have been made had an imaginary phonon in PBEsol, and of the 48 that didn't, three had one in r²SCAN."}, "notes": ["Our DFT code relaxed the crystal again in r²SCAN, where its volume is the same. Linear response gave its harmonic phonons and their coupling to the electrons, on a mesh that stands for a supercell 16 Å wide. The electrons' smearing of 0.4 eV, with which the phonons were calculated, can hide a weak charge-density wave. For the sums over the Fermi surface, the phonons and their coupling were interpolated onto a much denser mesh.", "The 4f moments of Tm, which would scatter the carriers too, are left out.", "The remaining notes are on the crystal's structure and ground state.", "Tm is calculated as trivalent, with its 4f electrons held in the core, so their moment and levels are left out. Its PAW file is pslibrary's, regenerated with an added f projector that was set by agreement with VASP.", "The ground state's values with spin–orbit coupling are our DFT code's without it, plus the changes that VASP finds in r²SCAN, since our DFT code can't add it with our PAW files that hold 4f electrons in the core."], "caution": "The crystal's structure or ground state is in some doubt; see the notes after the results.", "values": {"resistivity_300K_microohm_cm": null}, "structure": {"cell": {"a": 4.247, "c": 16.414}, "sites": [["Tm", "4e", 0, 0, 0.1758], ["Zr", "4c", 0, 0.5, 0], ["Sb", "4e", 0, 0, 0.3648]], "relaxed_in": "r²SCAN", "starting_structure": "a calculated one from the Materials Project"}, "ground_state": {"method": "r²SCAN", "program": "our DFT code", "energy_above_hull_meV_per_atom": 0, "magnetic_order_without_4f_moments": "ferromagnetic", "kind_of_order_is_decided_in_this_method": false}, "notes_on_the_results": {"notes": ["No value is given. The ground state has moments, which a run in PBEsol didn't keep, and this calculation is of the crystal without them.", "Its phonons are real at the calculated wavevectors but come out imaginary between them, as they do in a crystal that is nearly unstable, or on a mesh that is too coarse. There were 2 runs, in which the phonons' mesh, the k-points and the Fermi surface's mesh stood for supercells of the following widths. At 12, 37 and 97 Å, some phonons came out imaginary between the calculated wavevectors. At 16, 33 and 98 Å, some phonons came out imaginary between the calculated wavevectors, and λ was 0.54. No larger mesh was tried, by our limits on a calculation's memory and time. The run's numbers follow all the same. They may be far off.", "By the Boltzmann equation, phonons give a perfect crystal 53.9 μΩ cm at 300 K, as the inverse of its mean conductivity. It is 46.6 in the plane of a and b, and 78.7 along c.", "Carriers, in r²SCAN: a plasma energy of 3.47 eV, 1.03 states per eV per atom at the Fermi level, and a root mean square speed of 0.33 × 10⁶ m/s. The plasma energy is a root mean square over directions. It is 3.78 in the plane of a and b, and 2.75 along c. The density of states is averaged over much less than 0.1 eV, and a mean over that range differs from it.", "Scattering: λ = 0.54, and λ_tr = 0.58 with each collision counted by how much it turns the current. Half of λ_tr comes from phonons under 13.1 meV. The lifetime, by Drude's formula, is 7.54 fs.", "In μΩ cm, the resistivity is 1207 λ_tr over the square of the plasma energy in eV, times 0.97 for how fully 300 K excites the phonons, and times 0.96 for the rest: the current favours the states that scatter least, and the bands change within kT of the Fermi level. With only the temperature and the phonons' excitation changed, as in Ziman's formula, it rises by 0.351% per K at 300 K, and falls to 10.0 μΩ cm at 77 K, where that formula errs high. Half of the resistivity at 77 K comes from phonons under 11.2 meV.", "The mean free path, weighted by the current, is 3.36 nm. A square wire 8 nm wide along a, the best of three directions at right angles, would have 61.7 μΩ cm, if its walls scatter every electron diffusely. Wires in other directions may differ: in our two tests on cubic metals, they gave up to 7% more in NiAl, and about twice as much in ReO₃.", "By Drude's formula, the resistivity is scaled from the plasma energy on the Fermi surface's mesh to the converged one. The mean free path isn't scaled, and its change with the mesh isn't given. With an eighth of the points on the mesh for the Fermi surface, the resistivity comes out within 1%, and the wire's differs by under 1%. The density of states on the mesh for the Fermi surface is 3% below the converged one, so λ is probably about as much too low. The figure that is given for the states at the Fermi level is the converged one, and not the mesh's. These numbers are from the run at 16, 33 and 98 Å. The phonons were calculated directly at none of the wavevectors that would double the primitive cell, so an instability there could be missed. The usual correction of the interpolated phonons, from a finer mesh of k-points, couldn't be had, so they are interpolated plainly, which can put λ a fifth or more off.", "The remaining notes are on the crystal's structure and ground state.", "The magnetic order is undecided, since the lowest states are too close to rank with confidence. DFT often gives a metal weak moments, outside its 4f shells, that the real one lacks, so this one's may not be real. In the real crystal, ordered 4f spins can induce such weak moments, and set their order."]}, "run_times": {"this_property": ["Our DFT code, r²SCAN single point, 2 runs (6 atoms): 7 s (64 k-points) and 22 s (576 k-points) on 4 vCPUs (AMD EPYC).", "Our DFT code, r²SCAN relaxation (6 atoms, 243 k-points, 4 steps): 17 s on 4 vCPUs (AMD EPYC).", "Our DFT code, r²SCAN DFPT electron–phonon coupling with its ground state, Boltzmann resistivity and Eliashberg equations, completed despite an imaginary phonon (6 atoms, 243 k-points, 9-point q-mesh, 4,608-point fine k- and q-mesh): 20 min on 16 vCPUs (Intel Xeon).", "Our DFT code, r²SCAN DFPT electron–phonon coupling with its ground state, Boltzmann resistivity and Eliashberg equations (6 atoms, 200 k-points, 25-point q-mesh, 5,400-point fine k- and q-mesh): 17 min on 60 vCPUs (AMD EPYC).", "Together these used 22 vCPU-hours."]}}